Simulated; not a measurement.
{"formula": "K2CrO4", "space_group": "Pnma", "property": "the optical frequencies, with the atoms that move in each", "method": {"name": "lattice dynamics at Γ, starting from the crystal as relaxed in revPBE", "program": "our DFT code", "run_in": "revPBE", "as_run": ["Our DFT code calculated the vibrations at Γ by perturbation theory in revPBE, for the relaxed crystal."], "in_general": "The harmonic frequencies at the zone centre of the primitive cell are calculated in the ground state's own method and magnetic order, for a metal or an insulator. They leave out the longitudinal shift, anharmonicity and the rest of the zone, so they can't show that a crystal is stable. Against 15 or more crystals' measurements, r²SCAN's and HSE06's highest frequency was typically 2 or 3% off, more if soft. Our DFT code gives the force constants, or VASP the forces on displaced atoms, from which our own scripts take them. The scripts impose the crystal's symmetry and the acoustic sum rule, and find the modes."}, "notes": ["Our DFT code calculated the vibrations at Γ by perturbation theory in revPBE, for the relaxed crystal."], "caution": "Some of these results are doubtful; see the notes after them.", "values": {"lowest_optical_vibration_at_Γ_in_cm⁻¹": -28, "highest_vibration_at_Γ_without_the_longitudinal_shift_in_cm⁻¹": 917}, "structure": {"cell": {"a": 8.112, "b": 6.14, "c": 11.328}, "sites": [["K", "4c", -0.0525, 0.25, 0.1769], ["K", "4c", 0.3309, 0.25, 0.9344], ["Cr", "4c", 0.3026, 0.25, 0.6209], ["O", "4c", 0.171, 0.25, 0.5073], ["O", "4c", 0.4935, 0.25, 0.5692], ["O", "8d", 0.2745, 0.0295, 0.7036]], "relaxed_in": "revPBE", "starting_structure": "a measured one from the Crystallography Open Database"}, "notes_on_the_results": {"notes": ["Optical vibrations at Γ in cm⁻¹, each with the element that has the largest share of its kinetic energy: 28i (95% O), 19 (67% O), 28 (51% K), 29 (47% O), 30 (91% O), 47 (56% O), 49 (79% O), 55 (66% K), 59 (64% K), 59 (46% K), 59 (64% K), 59 (70% K), 63 (45% K), 68 (62% O), 68 (70% K), 72 (45% O), 73 (63% O), 75 (85% K), 76 (55% O), 78 (74% K), 82 (50% O), 82 (66% K), 83 (49% K), 85 (58% O), 91 (77% K), 97 (36% O), 98 (47% K), 98 (75% K), 106 (92% K), 108 (79% K), 115 (59% K), 119 (55% K), 122 (80% K), 123 (46% O), 125 (61% K), 127 (68% O), 127 (58% O), 131 (57% K), 134 (85% K), 138 (75% K), 142 (49% K), 145 (58% K), 147 (56% O), 148 (49% O), 151 (89% K), 332 (100% O), 335 (99% O), 335 (99% O), 340 (99% O), 344 (100% O), 347 (99% O), 352 (99% O), 355 (98% O), 376 (78% O), 376 (77% O), 380 (80% O), 381 (80% O), 383 (80% O), 388 (83% O), 388 (80% O), 393 (79% O), 393 (80% O), 395 (80% O), 399 (80% O), 401 (79% O), 845 (81% O), 849 (89% O), 852 (90% O), 853 (95% O), 867 (65% O), 868 (81% O), 868 (65% O), 872 (65% O), 873 (65% O), 874 (74% O), 880 (76% O), 888 (70% O), 895 (67% O), 898 (68% O), 906 (67% O), 917 (67% O). In a polar crystal these are the transverse frequencies.", "The lowest frequency is too near zero to tell whether the crystal would distort, since for such a vibration a real one under 60 cm⁻¹ can't be told from an imaginary one.", "By site, the lowest vibration's kinetic energy is 52% O3 and 40% O1.", "With an imaginary vibration, no element's frequency in step with its copies is given, nor the root mean square of all."], "on_the_method": {"caveats": ["The lowest frequency is too near zero to tell whether the crystal would distort, since for such a vibration a real one under 60 cm⁻¹ can't be told from an imaginary one."]}}, "run_times": {"this_calculation": ["Our DFT code, revPBE DFPT Γ-point phonons with their ground state (28 atoms, 36 k-points): 24 min on 16 vCPUs (AMD EPYC)."]}}